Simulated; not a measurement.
{"series": "Ru on Ba's site in different crystals", "what_changes": "the host, in order of its band gap", "about": "These values are gathered from the members' own records, and the series may have further members that aren't given here. A pair of members is compared in the methods that have both. The methods disagree on it if two put it in opposite orders, each by more than any stated margin, and it's otherwise too close to tell if one is within that margin. Signs are counted likewise. A percentage is null where the mean size is within the margin. Agreement between methods doesn't show that they're right.", "quantities": [{"quantity": "the donor level, at which it stops being positive, in eV below the conduction-band bottom", "methods_and_checks": ["Each member is one guest atom in a supercell at one k-point, corrected for the cell's size, and usually by a larger cell in r²SCAN, which in narrow gaps has four. With VASP its structures were searched for in PBEsol and relaxed in r²SCAN, with rVV10 where that is named. The hybrids HSE06 and DD-RSH-CAM, in our DFT code, start mainly from those and from each other's, and r²SCAN's levels are set against HSE06's band edges, so the three aren't independent. Spin–orbit coupling is left out. Where an element has several sites, members may be on different ones. A value that isn't settled is left out, and the members' own records have further doubts. On 104 measured levels r²SCAN was 14% of the gap off on average, which passed our mark. It missed on 3d metals on a site and in Ge. On 105 measured levels HSE06 was 13% of the gap off on average, which passed our mark. It missed on 3d metals on a site, on interstitials and in Ge. On 98 measured levels DD-RSH-CAM was 16% of the gap off on average, which passed our mark. It missed on 3d metals on a site, on interstitials, in Ge, on single acceptors, on interstitial hydrogen and on 3d metals. The tests of the method as it's run here weren't blind: the calculation, and our rules for which values count, were refined after results on those cases had been seen, though nothing was fitted to them. In earlier blind tests against measurement, all three passed our mark on hydrogen and missed it on single donors, and r²SCAN passed it on 3d metals and missed it on single acceptors. A level in the gap is never negative, so the tally of signs says nothing here."], "members": [{"member": "BaTiO3 (P4mm)", "note": "The host is probably unstable at 0 K. HSE06 isn't given the part of the larger supercell's change that it has already gained.", "r²SCAN": 1.02, "HSE06": 1.04, "DD-RSH-CAM": 1.49}, {"member": "BaTiO3 (R3m)", "note": "At a charge of −1 the larger supercell gave no usable energy for its lowest state.", "r²SCAN": 1.45, "HSE06": 1.54, "DD-RSH-CAM": 2.04}], "agreement": {"margin": 0.05, "all methods": {"on_each_member's_sign": {"agree": 2, "disagree": 0}, "on_each_pair's_order": {"agree": 1, "disagree": 0}}, "HSE06 against r²SCAN": {"on_each_member's_sign": {"agree": 2, "disagree": 0}, "on_each_pair's_order": {"agree": 1, "disagree": 0}, "mean_difference": 0.055, "mean_absolute_difference_as_percent_of_the_mean_size": 4.5, "mean_absolute_difference_in_changes_between_members_as_percent_of_their_mean_size": 16.3}, "DD-RSH-CAM against r²SCAN": {"on_each_member's_sign": {"agree": 2, "disagree": 0}, "on_each_pair's_order": {"agree": 1, "disagree": 0}, "mean_difference": 0.53, "mean_absolute_difference_as_percent_of_the_mean_size": 42.9, "mean_absolute_difference_in_changes_between_members_as_percent_of_their_mean_size": 27.9}}}, {"quantity": "formation energy from the elements at 0 K, with the Fermi level in mid-gap, in eV", "methods_and_checks": ["The guest comes from its element at 0 K, and any atom that it replaces returns to its own, so no compound limits their chemical potentials. The Fermi level is in the middle of HSE06's gap, and each method has its own lowest charge there. The elements have r²SCAN's structures and magnetic orders in each method, but for weak moments and moves worth under 0.05 eV, and any change that r²SCAN found in a larger supercell is added in each. Unless it's noted otherwise, the r²SCAN and rev-vdW-DF2 values are VASP's, shifted by our DFT code's difference from it on single points in r²SCAN. The HSE06 value comes from the same code and supercells as its levels, with no dispersion forces. The rev-vdW-DF2 value comes from single points in VASP on r²SCAN's structures and spins, at each charge within 0.5 eV of the lowest in r²SCAN. HSE06's and rev-vdW-DF2's formation energies haven't been checked against measurements."], "members": [{"member": "BaTiO3 (P4mm)", "note": "HSE06's value rests on elemental Ru, and a hybrid is poorly suited to a metal with partly filled d bands. The host is probably unstable at 0 K. HSE06 isn't given the part of the larger supercell's change that it has already gained.", "r²SCAN": 6.89, "HSE06": 6.33, "rev-vdW-DF2": 7.58}, {"member": "BaTiO3 (R3m)", "note": "At a charge of −1 the larger supercell gave no usable energy for its lowest state.", "r²SCAN": 7.53, "rev-vdW-DF2": 7.91}], "agreement": {"margin": 0.1, "all methods": {"on_each_member's_sign": {"agree": 2, "disagree": 0}, "on_each_pair's_order": {"agree": 1, "disagree": 0}}, "rev-vdW-DF2 against r²SCAN": {"on_each_member's_sign": {"agree": 2, "disagree": 0}, "on_each_pair's_order": {"agree": 1, "disagree": 0}, "mean_difference": 0.535, "mean_absolute_difference_as_percent_of_the_mean_size": 7.4, "mean_absolute_difference_in_changes_between_members_as_percent_of_their_mean_size": 48.4}}}]}